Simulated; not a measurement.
{"formula": "Zr2NbPd9", "space_group": "P4/mmm", "property": "Bader charges", "method": {"name": "r²SCAN, with Bader's analysis of the density", "program": "our DFT code", "known_error": "In our tests on over 100 crystals, our DFT code's and VASP's mean charges of an element differed by 0.01 e in the median, and by about 0.3 e at most, in perchlorates, where our DFT code's match a calculation with all the electrons."}, "notes": ["Sites are numbered by element in the order of the structure's list, and are given only where an element's atoms differ by 0.05 e or more.", "A Bader charge is not an oxidation state: in a salt it's usually smaller, and in an alloy it also counts how the atoms share the space.", "Our own script averages the atoms' charges, and gives any maximum of the density on a bond between two like atoms of a non-metal or metalloid to those atoms.", "Electrons between the atoms, as in an electride, count as an atom's unless the density has a maximum there.", "The remaining notes are on the crystal's structure and ground state.", "r²SCAN can give a metal moments that are too large, or that the real one lacks, and can choose the wrong order."], "caution": "The crystal's structure or ground state is in some doubt; see the notes after the results.", "structure": {"cell": {"a": 3.982, "c": 11.954}, "sites": [["Zr", "2g", 0, 0, 0.3318], ["Nb", "1a", 0, 0, 0], ["Pd", "1c", 0.5, 0.5, 0], ["Pd", "2e", 0, 0.5, 0.5], ["Pd", "2h", 0.5, 0.5, 0.3322], ["Pd", "4i", 0, 0.5, 0.1647]], "relaxed_in": "r²SCAN", "starting_structure": "a calculated one from the Alexandria database"}, "values": {"mean_charges_e": {"Zr": 1.81, "Nb": 1.39, "Pd": -0.56}, "charges_of_unlike_sites_e": {"Pd1": -0.48, "Pd2": -0.6, "Pd3": -0.6, "Pd4": -0.54}, "mean_basin_volumes_Å3": {"Zr": 12.4, "Nb": 13.4, "Pd": 16.8}}, "ground_state": {"method": "r²SCAN", "program": "our DFT code", "energy_above_hull_meV_per_atom": 74, "magnetic_order": "ferromagnetic", "kind_of_order_is_decided_in_this_method": false}, "notes_on_the_results": {"notes": ["The remaining notes are on the crystal's structure and ground state.", "The magnetic order is undecided, since the lowest states are too close to rank with confidence."]}, "run_times": {"this_property": ["Our DFT code, r²SCAN single point with Bader charges (12 atoms, 486 k-points, spin-polarised): 70 s on 16 vCPUs (Intel Xeon)."]}}